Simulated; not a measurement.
{"formula": "Rb4AsH", "space_group": "C2/c", "property": "electric field gradients and quadrupole couplings", "method": {"name": "r²SCAN+rVV10", "program": "dft", "known_error": "In our tests on 74 crystals, 83 quadrupole couplings of various elements lay typically 10% from the measured ones, and within 25% four times in five, though small ones can be far off."}, "notes": ["The gradients are for atoms at rest. Vzz is the tensor's principal value of largest size. A coupling is the size of eQVzz/h, for the isotope's tabulated quadrupole moment Q (Stone, IAEA, INDC(NDS)-0833, 2021). A site's number counts its element's sites in the structure's order.", "Our tests had no ²H."], "caution": "The crystal's structure or ground state is in some doubt; see the notes after the results.", "values": {"sites": {"Rb1": {"Vzz_1e21_V_per_m2": 8.46, "asymmetry": 0.71, "isotope": "87Rb", "quadrupole_coupling_size_MHz": 27.3, "highest_NQR_line_MHz": 14.7}, "Rb2": {"Vzz_1e21_V_per_m2": 4.59, "asymmetry": 0.72, "isotope": "87Rb", "quadrupole_coupling_size_MHz": 14.8, "highest_NQR_line_MHz": 8.02}, "As": {"Vzz_1e21_V_per_m2": 5.3, "asymmetry": 0.24, "Vzz_axis": "at 72° to its shortest bond (to Rb)", "isotope": "75As", "quadrupole_coupling_size_MHz": 39.8, "highest_NQR_line_MHz": 20.1}, "H": {"Vzz_1e21_V_per_m2": -0.015, "asymmetry": 0.8, "isotope": "2H", "quadrupole_coupling_size_MHz": 0.0011, "highest_NQR_line_MHz": 0.001}}}, "structure": {"cell": {"a": 10.12, "b": 16.571, "c": 7.52, "beta": 127.76}, "sites": [["Rb", "8f", 0.1381, 0.2063, 0.1258], ["Rb", "8f", 0.237, 0.4739, 0.2605], ["As", "4e", 0, 0.6323, 0.25], ["H", "4e", 0, 0.0732, 0.25]], "relaxed_in": "r²SCAN+rVV10", "starting_structure": "a calculated one from the Alexandria database"}, "ground_state": {"method": "r²SCAN+rVV10", "program": "dft", "energy_above_hull_meV_per_atom": 56, "magnetic_order": "none"}, "notes_on_the_results": {"notes": ["By Löwdin's projections, As's p orbital along the axis of Vzz holds 1.54 electrons, and the two across it 1.59 each on average. These counts move charge from anions to cations, so they compare only between sites with like neighbours, and to about 0.03 electron. In our tests an imbalance of under 0.2 electron followed the gradient poorly.", "The remaining notes are on the crystal's structure and ground state.", "At its size, the gap in r²SCAN+rVV10 is typically 20 to 40% too narrow, by our tests, and can be under half the real one."]}, "run_times": {"this_property": ["r²SCAN+rVV10 single point with electric field gradients (12 atoms, 90 k-points): 6 s on 16 vCPUs (AMD EPYC).", "r²SCAN+rVV10 single point (12 atoms, 90 k-points): 23 s on 16 vCPUs (Intel Xeon).", "Together these used 7.7 vCPU-minutes."]}}